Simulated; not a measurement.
{"formula": "Nd2PmIn3Te6", "space_group": "C2/m", "property": "relaxed structure and formation energy", "method": {"name": "r²SCAN+rVV10", "program": "our DFT code"}, "notes": ["A learned potential took the relaxation's first steps, and DFT finished it. No distortion of lower symmetry was looked for, except any that an order of spins or orbitals brings, so the crystal may be unstable against one.", "The values with spin–orbit coupling rest on a further run, with no atom moved. All the others leave it out. In our tests on six compounds, our DFT code and VASP differed by 0.01 eV per atom on average in the coupling's effect on the formation energy. The coupling's change in the states at the Fermi level is from a coarse mesh of k-points, which in our tests left it up to 0.06 per eV per atom off.", "The hull is built from a list of measured and predicted phases of these elements, in the same method. Most of those were relaxed by a learned potential and then loosely by DFT, which in a few left the potential's cell as it was.", "The density takes Pm's mass number as 145.", "A label such as In1 counts that element's sites, in the structure's order.", "Our list of phases has no other structure of this formula, so none was compared.", "Nd and Pm are calculated as trivalent, with their 4f electrons held in the core, so those moments and levels are left out. Their PAW files are pslibrary's, regenerated with an added f projector that was set by agreement with VASP.", "Holding 4f in the core leaves false steps in formation energy from one lanthanide to the next. The energy above the hull mostly cancels these steps. A frozen 4f shell overstates the lanthanides' contraction.", "Promethium has no stable isotope, so this crystal is radioactive.", "Its values with spin–orbit coupling are our DFT code's without it, plus the changes that VASP finds in r²SCAN, since our DFT code can't add it with our PAW files that hold 4f electrons in the core."], "caution": "Some of these results are doubtful; see the notes after them.", "structure": {"cell": {"a": 7.743, "b": 13.411, "c": 8.428, "beta": 107.82}, "sites": [["Nd", "4g", 0, 0.3334, 0], ["Pm", "2a", 0, 0, 0], ["In", "2d", 0, 0.5, 0.5], ["In", "4h", 0, 0.167, 0.5], ["Te", "4i", 0.2551, 0, 0.7702], ["Te", "8j", 0.2422, 0.1659, 0.2292]], "relaxed_in": "r²SCAN+rVV10", "before_relaxation": {"source": "a calculated one from the Alexandria database", "space_group": "C2/m", "cell": {"a": 7.819, "b": 13.547, "c": 8.522, "beta": 107.82}, "sites": [["Nd", "4g", 0, 0.3334, 0], ["Pm", "2a", 0, 0, 0], ["In", "2d", 0, 0.5, 0.5], ["In", "4h", 0, 0.1671, 0.5], ["Te", "4i", 0.256, 0, 0.773], ["Te", "8j", 0.2413, 0.1659, 0.2265]]}}, "values": {"formation_energy_eV_per_atom": -1.156, "energy_above_hull_meV_per_atom": 41, "band_gap_eV": 0.0, "states_at_fermi_level_per_eV_per_atom": 0.02, "unenhanced_sommerfeld_coefficient_mJ_per_K2_per_mol_of_atoms": 0.06, "density_g_per_cm3": 6.15, "volume_Å3_per_atom": 34.72, "magnetic_order_without_4f_moments": "none", "formation_energy_with_spin_orbit_eV_per_atom": -1.141, "band_gap_with_spin_orbit_eV": 0.0, "states_at_fermi_level_with_spin_orbit_per_eV_per_atom": 0.03, "dimensions_of_bonding": 3, "is_polar": false, "nearest_neighbours_Å": {"Pm–Te": 3.16, "Nd–Te": 3.17, "In–Te": 3.37}, "neighbours": {"Nd": "6 Te (4 at 3.17 and 2 at 3.18 Å) [NdTe₆ octahedron]", "Pm": "6 Te at 3.16 Å [PmTe₆ octahedron]", "In1": "6 Te (4 at 3.37 and 2 at 3.38 Å) [InTe₆ octahedron, angles 83 to 97°]", "In2": "6 Te (4 at 3.37 and 2 at 3.38 Å) [InTe₆ octahedron, angles 83 to 97°]", "Te1": "1 Pm at 3.16 Å, 2 Nd at 3.18 Å and 3 In (2 at 3.37 and 1 at 3.38 Å)", "Te2": "1 Pm at 3.16 Å, 2 Nd at 3.17 Å and 3 In (2 at 3.37 and 1 at 3.38 Å)"}, "lowest_mixture_of_other_formulas": [{"formula": "Nd2Te3", "space_group": "Pnma", "share_of_atoms": 0.417, "formation_energy_eV_per_atom": -1.743, "structure_is_from": "the Materials Project"}, {"formula": "In4Te3", "space_group": "Pnnm", "share_of_atoms": 0.292, "formation_energy_eV_per_atom": -0.377, "structure_is_from": "the Materials Project"}, {"formula": "Pm2Te3", "space_group": "Pnma", "share_of_atoms": 0.208, "formation_energy_eV_per_atom": -1.732, "structure_is_by_analogy": true}, {"formula": "In", "share_of_atoms": 0.083}], "energy_above_that_mixture_meV_per_atom": 41}, "notes_on_the_results": {"notes": ["The states at the Fermi level are averaged over about 0.1 eV. Its bands overlap so little that this average may be what gives it most of them, so they and the Sommerfeld coefficient are only rough.", "Through its 6 Te, Nd shares edges with 3 Nd, 3 Pm and 6 In, and corners with 6 In. Through its 6 Te, Pm shares edges with 6 Nd and 6 In, and corners with 6 In. Through its 6 Te, each In shares edges with 4 Nd, 2 Pm and 6 In, and corners with 4 Nd and 2 Pm.", "The formation energy is relative to double hcp Nd, double hcp Pm, fcc In and trigonal Te.", "No lower state came from starting with parallel spins.", "It has no gap, as the valence and conduction bands overlap, by at least 0.09 eV.", "In VASP's r²SCAN it has no gap with spin–orbit coupling, as the valence and conduction bands overlap by at least 0.13 eV. Without it there is none, as they overlap by at least 0.09 eV. The two overlaps come from different k-points, so a change in them needn't all be the coupling's.", "Its bands, in r²SCAN+rVV10, touch or overlap only slightly, and that functional can close a real gap."], "on_the_method": {"known_error": "On compounds with a large volume per atom in our tests, it missed measured formation enthalpies by 0.06 eV per atom and volumes by 1.7% on average. Its competing phases and elements may have used any of our builds. Put on one zero, their energies agreed within 0.13 meV per atom in nine of ten, but about one magnetic run in fifty ended in another state."}}, "run_times": {"relaxation_and_ground_state": ["The learned potential PET-OMat, first guess at the structure, which DFT may not use (12 atoms): 8 s on 4 vCPUs (AMD EPYC).", "Our DFT code, r²SCAN+rVV10 single point (12 atoms, 3×3×3 k-mesh, spin-polarised): 41 s on 4 vCPUs (Intel Xeon).", "Our DFT code, r²SCAN+rVV10 single point, 4 runs (12 atoms): from 9 s (100 k-points, light settings) to 19 s (100 k-points, spin-polarised, light settings) on 16 vCPUs (Intel Xeon), summing to 54 s.", "Our DFT code, r²SCAN+rVV10 relaxation, 2 runs (12 atoms): 8 s (48 k-points, 6 steps) and 35 s (240 k-points, 2 steps) on 16 vCPUs.", "Our DFT code, r²SCAN+rVV10 single point with band energies, 2 runs (12 atoms, 5×5×5 k-mesh): 13 s (bands at 196 k-points) and 21 s (bands at 55 k-points) on 16 vCPUs."]}}